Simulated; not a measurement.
{"formula": "Cu2GeSe1.467S1.533", "space_group": "Imm2", "property": "random alloy", "of": {"alloy": "Cu2Ge(Se1-xSx)3", "x": 0.511}, "method": {"name": "r²SCAN on a special quasirandom cell of 90 atoms, at 0 K and without the entropy of mixing; the gap is HSE06's without spin–orbit coupling, self-consistent on one k-point, plus what a dense mesh adds in the end members, and with degenerate band edges averaged", "program": "The DFT code, and icet 4.0 for the arrangement", "known_error": "In our tests on 80 compounds of Cu or Ag, HSE06 missed the measured gap by 0.35 eV on average, and was usually too narrow."}, "notes": ["Those differ slightly, which adds to the error of any difference between the runs, and can by itself fail a check.", "A point with no name holds a band edge of an end member, and in the alloy may lie on a valley's slope.", "The distances are means over each shared site's 4 nearest atoms.", "Se is spread evenly over 2 kinds of site, though real atoms may prefer one.", "Coordinates of k are in the reciprocal axes of the conventional cell."], "caution": "Some of these results are doubtful; see the notes after them.", "structure": {"cell": {"a": 3.86, "b": 11.412, "c": 5.404}, "sites": [["Cu", "4d", 0, 0.3334, 0], ["Ge", "2a", 0, 0, 0.0299], [{"Se": 0.489, "S": 0.511}, "2b", 0, 0.5, 0.2566], [{"Se": 0.489, "S": 0.511}, "4d", 0, 0.1689, 0.259]], "relaxed_in": "r²SCAN", "starting_structure": "one between the relaxed Cu2GeSe3 and Cu2GeS3, both begun in the structure of Cu2GeSe3, which is a calculated one from the Materials Project"}, "values": {"band_gap_eV": 0.33, "band_gap_with_spin_orbit_eV": null, "gap_type": null, "valence_top_at": "Γ", "conduction_bottom_at": "Γ", "gaps_to_the_conduction_edge_at_other_points_eV": {"near k = (0, 1, 0.27)": 0.36, "near k = (0, 0.97, 0.12)": 0.55, "near k = (0, 0.42, 0.02)": 0.62, "near k = (0, 0.76, 0)": 0.64}, "bowing_at_this_x_eV": null, "end_members_gaps_in_this_structure_eV": {"Cu2GeS3": 0.65}, "mixing_energy_meV_per_atom": 7.6, "interaction_parameter_eV_per_shared_site": 0.061, "formation_energy_eV_per_atom": -0.345, "density_g_per_cm3": 5.09, "volume_Å3_per_atom": 19.84, "volume_above_vegards_law_percent": -0.1, "mean_nearest_neighbour_distances_Å": {"Cu–Se": 2.41, "Cu–S": 2.28, "Ge–Se": 2.41, "Ge–S": 2.31}}, "ground_state": {"method": "r²SCAN", "program": "dft", "energy_above_hull_meV_per_atom": 21}, "notes_on_the_results": {"notes": ["The direct and indirect gaps are too close to tell which is the smaller.", "The gap with spin–orbit coupling has no value, since the coupling was calculated in r²SCAN, whose gap is too small here, beside the coupling's strength in these elements, for its change to be carried over safely to HSE06.", "The bowing has no value, since Cu2GeSe3 has no gap in this structure.", "Among measured and predicted phases the hull is of Cu5Ge2S7 (C2), Cu5Ge2Se7 (C2), GeSe2 (P2_1/c) and Ge, and lies 13 meV per atom below the end members in this structure, from which the mixing energy is taken.", "The structure is the supercell's average, in Cu2GeSe3's symmetry, and the atoms lie up to 0.26 Å from its sites. A learned potential took the relaxation's first steps, and DFT finished it.", "The formation energy is relative to fcc Cu, diamond Ge, orthorhombic S₈ and trigonal Se."]}, "run_times": {"this_property": ["r²SCAN single point, 5 runs (6 atoms): from 8 s (243 k-points, light settings) to 31 s (243 k-points, spin-polarised, light settings) on 4 vCPUs, summing to 87 s.", "r²SCAN relaxation (6 atoms, 320 k-points, 6 steps): 25 s on 4 vCPUs (AMD EPYC).", "r²SCAN single point with band energies, 2 runs (6 atoms, 360 k-points): 16 s (bands at 249 k-points) and 23 s (bands at 917 k-points) on 16 vCPUs (AMD EPYC).", "r²SCAN single point with band energies, 4 runs: from 13 s (6 atoms, 15 k-points, bands at 6 k-points) to 6.7 min (90 atoms, 1 k-point, bands at 12 k-points) on 4 vCPUs, summing to 7.5 min.", "The learned potential PET-MAD, first guess at the structure, which DFT may not use (6 atoms): 13 s on 4 vCPUs (Intel Xeon).", "r²SCAN single point, 7 runs (6 atoms): from 12 s (120 k-points) to 29 s (960 k-points) on 4 vCPUs (Intel Xeon), summing to 2.1 min.", "r²SCAN relaxation (6 atoms, 360 k-points, 6 steps): 33 s on 4 vCPUs (Intel Xeon).", "r²SCAN relaxation (90 atoms, 2×2×2 k-mesh, 5 steps): 3.4 min on 16 vCPUs (Intel Xeon).", "r²SCAN single point with band energies, 2 runs (6 atoms, 432 k-points): 12 s (bands at 328 k-points) and 24 s (bands at 1,175 k-points) on 16 vCPUs (Intel Xeon).", "r²SCAN single point with band energies (6 atoms, 432 k-points, bands at 12 k-points): 14 s on 4 vCPUs (Intel Xeon).", "The learned potential PET-MAD, relaxations of the shaken end members, with the choice of their supercell (90 atoms): 47 s on 4 vCPUs (Intel Xeon).", "HSE06 single point with band energies (6 atoms, 135 k-points, bands at 6 k-points): 93 s on 16 vCPUs (Intel Xeon).", "HSE06 single point with band energies, 2 runs (6 atoms, bands at 6 k-points): 16 s (135 k-points) and 16 s (15 k-points) on 16 vCPUs (Intel Xeon).", "icet and the learned potential PET-MAD, search for a special quasirandom structure, and its relaxation to start DFT from (90 atoms): 32 s on 4 vCPUs (Intel Xeon).", "r²SCAN+SOC single point with band energies (6 atoms, 15 k-points, bands at 6 k-points): 27 s on 4 vCPUs (Intel Xeon).", "HSE06 single point with unfolded bands (90 atoms, 1 k-point, bands at 5 k-points): 48 min on 32 vCPUs (Intel Xeon).", "HSE06 single point with unfolded bands (90 atoms, 1 k-point, bands at 1 k-point): 33 min on 60 vCPUs (Intel Xeon).", "r²SCAN+SOC single point with band energies (90 atoms, 1 k-point, bands at 1 k-point): 2.0 min on 16 vCPUs (Intel Xeon).", "Together these used 62 vCPU-hours.", "Its runs, timed or not, include those on its pure end members."]}}